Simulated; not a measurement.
{"formula": "TiVMnN", "space_group": "I4mm", "property": "magnetic ordering temperature, exchange couplings and magnons", "method": {"name": "r²SCAN linear response, with a classical Monte Carlo", "program": "The DFT code and UppASD 6.0.2"}, "notes": ["The spins are turned slightly, with all the electrons free to relax, and the energy is mapped on E = −Σ J e·e over pairs of unit vectors, so a positive J favours parallel spins.", "The model leaves out anisotropy, which can hold a collinear order against a small gain.", "The Curie–Weiss temperature is much rougher than an ordering temperature, and can have the wrong sign where couplings compete.", "A coupling's neighbours are the number of such pairs that an atom of its first site has, on average.", "The remaining notes are on the crystal's structure and ground state.", "r²SCAN can give a metal moments that are too large, or that the real one lacks, and can choose the wrong order."], "caution": "Some of these results are doubtful; see the notes after them.", "structure": {"cell": {"a": 3.027, "c": 10.148}, "sites": [["Ti", "2a", 0, 0, 0], ["V", "2a", 0, 0, 0.3106], ["Mn", "2a", 0, 0, 0.6936], ["N", "2a", 0, 0, 0.5065]], "relaxed_in": "r²SCAN", "starting_structure": "a calculated one from the Alexandria database"}, "values": {"curie_temperature_K": null, "mean_field_temperature_K": 2830, "curie_weiss_temperature_K": -2460, "model_keeps_the_order": false, "magnon_bandwidth_meV": null, "mean_spins_with_what_they_induce_μB": {"V": 1.54, "Mn": 2.21}, "chief_couplings": [{"pair": "V–Mn", "distance_Å": 2.45, "neighbours": 4, "spins": "opposed", "J_meV": -159.1}, {"pair": "V–Mn", "distance_Å": 3.89, "neighbours": 1, "spins": "opposed", "J_meV": -46.8}, {"pair": "V–Mn", "distance_Å": 4.93, "neighbours": 8, "spins": "opposed", "J_meV": -6.0}, {"pair": "V–Mn", "distance_Å": 4.93, "neighbours": 4, "spins": "opposed", "J_meV": 4.0}, {"pair": "V–V", "distance_Å": 3.03, "neighbours": 4, "spins": "parallel", "J_meV": -8.0}, {"pair": "Mn–Mn", "distance_Å": 3.03, "neighbours": 4, "spins": "parallel", "J_meV": 29.3}, {"pair": "Mn–Mn", "distance_Å": 4.28, "neighbours": 4, "spins": "parallel", "J_meV": -10.9}]}, "ground_state": {"method": "r²SCAN", "program": "dft", "energy_above_hull_meV_per_atom": 97, "magnetic_order": "ferrimagnetic"}, "notes_on_the_results": {"notes": ["In this calculation it is a metal. The moment on Ti (0.15 μB) counts as induced, and not as a spin. Induced moments are by Hirshfeld's partitioning.", "All of one atom's couplings add up to: V +700, Mn +758 meV. In such a sum each counts as positive where it favours this order. The model fades them out between 12 and 24 Å, and each sum is of the faded ones, though the chief couplings are given whole. In the model, parallel spins lie 709 meV per spin above this order, with the structure held.", "Cooled in UppASD, the model ends in a spiral or canted state, 1.5 meV per spin below this order. That gain is 0.4% of the cooled state's energy. In that state the V–Mn pairs at 3.89 Å that are opposed in this order have a mean cosine of −0.72, and the V–Mn pairs at 4.93 Å that are opposed in this order have a mean cosine of −0.91.", "In a classical Monte Carlo (UppASD) the cooled state orders at 1710 K, against 2830 K in mean field. Since that state isn't the collinear order that was calculated, only the mean-field figure, which is nearly the same for both, is given as a value. In a ferrimagnet the Curie–Weiss temperature describes only the susceptibility far above the transition, and says little about the transition itself.", "The response is on a k-mesh of 1,944 points, with a smearing of 0.1 eV.", "A metal's distant couplings converge slowly. In our test on 142 metals of up to 16 atoms, by the force theorem, a k-mesh 1.5 times as fine, with the couplings faded out by 36 Å, changed the mean-field temperature by a median 1%. It changed those stiffnesses and magnon speeds that we would give as values by a median 3%, and one in ten by over 14%, and it reversed the order's stability against small turns in 9 of the metals."]}, "run_times": {"this_property": ["r²SCAN single point (4 atoms, 400 k-points, spin-polarised, light settings): 7 s on 4 vCPUs (AMD EPYC).", "r²SCAN single point with exchange couplings (4 atoms, 1,944 k-points, spin-polarised): 13 min on 4 vCPUs (Intel Xeon).", "UppASD, classical Heisenberg Monte Carlo temperature scan with the model's ground state (2 spins and 2,496 couplings per cell, supercells of some thousands of spins): 13 min on 4 vCPUs (AMD EPYC).", "Together these used 1.7 vCPU-hours."]}}